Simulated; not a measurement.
{"formula": "Y2GaSi2", "space_group": "Immm", "property": "Bader charges", "method": {"name": "r²SCAN, with Bader's analysis of the density", "program": "our DFT code", "known_error": "In our tests on over 100 crystals, our DFT code's and VASP's mean charges of an element differed by 0.01 e in the median, and by about 0.3 e at most, in perchlorates, where our DFT code's match a calculation with all the electrons."}, "notes": ["A Bader charge is not an oxidation state: in a salt it's usually smaller, and in an alloy it also counts how the atoms share the space.", "Our own script averages the atoms' charges, and gives any maximum of the density on a bond between two like atoms of a non-metal or metalloid to those atoms.", "Electrons between the atoms, as in an electride, count as an atom's unless the density has a maximum there."], "structure": {"cell": {"a": 4.04, "b": 5.882, "c": 8.617}, "sites": [["Y", "4i", 0, 0, 0.2842], ["Ga", "2b", 0, 0.5, 0.5], ["Si", "4g", 0, 0.2965, 0]], "relaxed_in": "r²SCAN", "starting_structure": "a calculated one from the Alexandria database"}, "values": {"mean_charges_e": {"Y": 1.56, "Ga": -0.5, "Si": -1.31}, "mean_basin_volumes_Å3": {"Y": 16.2, "Ga": 21.6, "Si": 24.2}}, "ground_state": {"method": "r²SCAN", "program": "our DFT code", "energy_above_hull_meV_per_atom": 49, "magnetic_order": "none"}, "run_times": {"this_property": ["Our DFT code, r²SCAN single point with Bader charges (5 atoms, 864 k-points): 16 s on 4 vCPUs (AMD EPYC)."]}}